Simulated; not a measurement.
{"formula": "SrCaZnP2", "space_group": "Cmc2_1", "property": "Seebeck coefficient against doping and temperature", "of": {"carriers": "holes"}, "method": {"name": "Boltzmann equation at a constant relaxation time, on HSE06's bands with spin–orbit coupling, as our own script fitted them to its levels and r²SCAN's", "program": "The DFT code and BoltzTraP2 26.3.1", "known_error": "In our tests on 16 doped crystals with gaps under 1 eV in r²SCAN, it missed 66 measured coefficients by 20 μV/K in the median, and nine in ten by under 70. Our checks add no k-points between the lines that a note describes, so a value can occasionally be off by several times what they show, above all where many bands cross near an edge, as in a supercell."}, "notes": ["Each mass is that of one parabolic band with as many holes and the same conductivity or Seebeck coefficient. Those are of the holes alone, and count the undoped crystal's own among them.", "The values without an axis are for grains of all orientations side by side.", "While one sign of carrier conducts, the coefficient depends on how the relaxation time changes with energy, and not on its length. The second set of values has scattering in proportion to the density of states, which in doped crystals missed measurements by more, nearly always falling short, and sometimes had the wrong sign.", "The highest power factor is sought among the dopings of 10¹⁷ to 10²¹ per cm³ that give the coefficient the carriers' own sign, and leave the Fermi level within 0.5 eV of the gap.", "Doping only moves the Fermi level in the static crystal's bands, which is crude at 10²¹ per cm³. Phonon drag and polarons are left out, and whether the crystal can be so doped or so heated isn't calculated."], "caution": "Some of these results are doubtful; see the notes after them.", "values": {"net_doping_per_cm3": [1e+18, 1e+19, 1e+20, 1e+21], "seebeck_coefficient_microvolt_per_K": {"300 K": [424, 233, 83, 28], "600 K": [524, 328, 153, 57], "900 K": [549, 392, 208, 83]}, "seebeck_coefficient_with_scattering_by_density_of_states_microvolt_per_K": {"300 K": [370, 181, 40, 4], "600 K": [458, 263, 89, 11], "900 K": [485, 317, 132, 20]}, "seebeck_coefficient_by_axis_microvolt_per_K": {"a": {"300 K": [424, 232, 83, 26], "600 K": [524, 329, 154, 53], "900 K": [564, 392, 209, 77]}, "b": {"300 K": [422, 230, 76, 59], "600 K": [508, 312, 130, 97], "900 K": [556, 371, 187, 129]}, "c": {"300 K": [430, 239, 89, 28], "600 K": [534, 339, 164, 61], "900 K": [452, 404, 221, 88]}}, "conductivity_over_relaxation_time_1e18_per_ohm_m_s": {"300 K": [0.068, 0.67, 5.7, 33], "600 K": [0.058, 0.57, 5.1, 33], "900 K": [0.052, 0.49, 4.5, 31]}, "conductivity_over_relaxation_time_by_axis_1e18_per_ohm_m_s": {"a": {"300 K": [0.16, 1.5, 13, 80], "600 K": [0.13, 1.3, 12, 77], "900 K": [0.12, 1.1, 11, 73]}, "b": {"300 K": [0.024, 0.23, 1.9, 5.2], "600 K": [0.019, 0.19, 1.6, 6.5], "900 K": [0.016, 0.15, 1.3, 7.5]}, "c": {"300 K": [0.022, 0.22, 2.0, 15], "600 K": [0.02, 0.2, 1.9, 14], "900 K": [0.021, 0.18, 1.7, 13]}}, "undoped_seebeck_coefficient_microvolt_per_K": {"600 K": 74, "900 K": 19}, "undoped_seebeck_coefficient_with_scattering_by_density_of_states_microvolt_per_K": {"600 K": 324, "900 K": 97}, "undoped_seebeck_coefficient_by_axis_microvolt_per_K": {"a": {"600 K": 327, "900 K": 208}, "b": {"600 K": 635, "900 K": 425}, "c": {"600 K": -608, "900 K": -448}}, "undoped_conductivity_over_relaxation_time_1e18_per_ohm_m_s": {"600 K": 0.0004, "900 K": 0.016}, "undoped_conductivity_over_relaxation_time_by_axis_1e18_per_ohm_m_s": {"a": {"600 K": 0.00076, "900 K": 0.031}, "b": {"600 K": 8.8e-05, "900 K": 0.0032}, "c": {"600 K": 0.00035, "900 K": 0.015}}, "undoped_carriers_of_each_sign_per_cm3": {"600 K": 3800000000000000.0, "900 K": 1.7e+17}, "fermi_level_below_the_valence_band_top_eV": {"300 K": [-0.06, 0.0, 0.12, 0.39], "600 K": [-0.19, -0.06, 0.09, 0.38], "900 K": [-0.34, -0.16, 0.04, 0.36]}, "conductivity_mass_in_electron_masses": {"300 K": [0.41, 0.42, 0.5, 0.85], "600 K": [0.49, 0.49, 0.55, 0.86], "900 K": [0.57, 0.57, 0.62, 0.9]}, "seebeck_mass_in_electron_masses": {"300 K": [0.58, 0.59, 0.63, 0.94], "600 K": [0.63, 0.64, 0.68, 0.96], "900 K": [0.7, 0.7, 0.74, 0.97]}, "highest_power_factor_over_relaxation_time_1e10_W_per_m_K2_s": {"300 K": 4.4, "600 K": 12, "900 K": 23}, "doping_at_that_power_factor_per_cm3": {"300 K": 4e+19, "600 K": 2e+20, "900 K": 4e+20}, "seebeck_coefficient_at_that_power_factor_microvolt_per_K": {"300 K": 138, "600 K": 128, "900 K": 121}, "gap_of_these_bands_eV": 0.99}, "structure": {"cell": {"a": 4.075, "b": 16.369, "c": 7.348}, "sites": [["Sr", "4a", 0, 0.0315, 0], ["Ca", "4a", 0, 0.2065, 0.33], ["Zn", "4a", 0, 0.3789, 0.1061], ["P", "4a", 0, 0.171, 0.7285], ["P", "4a", 0, 0.4235, 0.7988]], "relaxed_in": "r²SCAN", "starting_structure": "a calculated one, made by putting other elements into a structure from the Materials Project or the Crystallography Open Database and relaxing it with the learned potential PET-OMat"}, "ground_state": {"method": "r²SCAN", "program": "dft", "energy_above_hull_meV_per_atom": 62, "magnetic_order": "none"}, "notes_on_the_results": {"notes": ["The bands are r²SCAN's, corrected by a fit to HSE06's own levels at 42 k-points. Near the edges the fit misses a point that is left out of it by about 2 meV, on average.", "The bands have a gap of 0.99 eV, against a gap of 0.61 eV in r²SCAN with spin–orbit coupling.", "Within 0.3 eV of their top, the valence bands have maxima at Γ (one valley).", "The sums count the calculated bands' states within 1.2 eV of the band edges, with BoltzTraP2's limit on the Fermi function's argument (fd._FD_XMAX) set to 60. For the second set, our script finds the mean squared velocity at each energy in bins of 0.005 meV, on up to eight randomly shifted k-meshes.", "BoltzTraP2 interpolated the bands from 393 k-points that symmetry leaves distinct, and misses further points near the edges by about 1 meV. The crystal's lattice planes lie up to 8.2 Å apart, so each k-point near a band edge was put on a line of 12 across the zone, at right angles to those planes. As a check, the sums were repeated with lines of half as many, and with a Fourier series that is smoother from one line to the next, each time with other random shifts. That changes the given tables of Seebeck coefficients and conductivities by 3% or less, with a coefficient's size taken as at least 86 μV/K and at most 500.", "The undoped crystal's own electrons and holes change the coefficient by 10 μV/K or more up to 10¹⁸ per cm³ at 900 K, and the second set's often at heavier doping and lower temperature too. Those values hang on the gap, and on giving electrons and holes the same relaxation time.", "The undoped values hang on the gap, and the coefficient above all on the assumption that electrons and holes have the same relaxation time. At 600 K they hold only for a perfect crystal, since a real one's defects can outnumber so few carriers. At 300 K so few carriers cross the gap that they aren't given.", "The remaining notes are on the crystal's structure and ground state.", "The crystal lies 62 meV per atom above another structure of this formula, one from OQMD in space group Cmc2_1 too but with its atoms arranged differently.", "At its size, the gap in r²SCAN is typically 20 to 40% too narrow, by our tests, and can be under half the real one."]}, "run_times": {"this_property": ["r²SCAN+SOC single point with band energies, 4 runs (10 atoms, 80 k-points): from 17 s (bands at 40 k-points) to 63 s (bands at 111 k-points) on 16 vCPUs, summing to 2.1 min.", "Gaussian-process model of a hybrid's correction to the bands, 3 runs: 2 s each on 4 vCPUs (AMD EPYC), summing to 6 s.", "HSE06+SOC single point with band energies, 2 runs (10 atoms, 36 k-points, light settings): 4.0 min (bands at 12 k-points) and 4.6 min (bands at 18 k-points) on 16 vCPUs (Intel Xeon).", "r²SCAN+SOC single point with band energies, 2 runs (10 atoms, 80 k-points): 3.4 min (bands at 89 k-points) and 3.7 min (bands at 90 k-points) on 16 vCPUs (Intel Xeon).", "BoltzTraP2, band interpolation and Boltzmann transport, 3 runs (10 atoms, 14 bands): from 14 s (393 irreducible k-points) to 17 s (297 irreducible k-points) on 4 vCPUs (AMD EPYC), summing to 46 s.", "BoltzTraP2, band interpolation and search for valleys (10 atoms, 14 bands, 220 irreducible k-points): 3 s on 4 vCPUs (AMD EPYC).", "Together these used 4.8 vCPU-hours."]}}